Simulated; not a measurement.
{"title": "Selective deposition: HfCl₄ [hafnium tetrachloride] on a layer of the inhibitor Si(nPr)(OMe)₃ [trimethoxy(propyl)silane] on bare Pt(111)", "layer": {"each_molecule_binds_by": "Si(nPr)(OMe)₃ → SiC₆H₁₅O₃* + ½ H₂", "molecules_in_the_full_cell": 3, "molecules_per_nm2": 1.8, "note": "The layer is taken as given here, whether or not it would form and last at a process's temperature."}, "notation": "A star marks what is bound to the surface, and an inhibitor's group is written as its formula in square brackets.", "series": [{"series": "Selective deposition: HfCl₄ [hafnium tetrachloride] on a layer of Si(nPr)(OMe)₃ [trimethoxy(propyl)silane] on each surface", "what_changes": "the surface"}, {"series": "Selective deposition: each precursor on a layer of Si(nPr)(OMe)₃ [trimethoxy(propyl)silane] on bare Pt(111)", "what_changes": "the precursor"}, {"series": "Selective deposition: HfCl₄ [hafnium tetrachloride] on a layer of each inhibitor on bare Pt(111)", "what_changes": "the inhibitor"}], "method": {"slab": "The slab was cut from the bulk crystal, with 4 atomic layers. The lowest 2 are held at the bulk's places. Its pattern was then repeated in a wider cell. Learned potentials proposed the layer's packing. For this record DFT relaxed all but the 50 held atoms of the slab's 175 (Pt₁₀₀Si₃C₁₈H₄₅O₉), in a periodic cell of 13.88 by 13.88 Å at 120° (1.67 nm²) that is 27.5 Å high. Those atoms and that height are the full layer's.", "dft": "Plane-wave PAW DFT, with a cutoff of 570 eV (around which the plane waves fade out), a 2×2 mesh of k-points shifted from Γ by 0.5 and 0.5 of a step, Gaussian smearing of 0.2 eV and a dipole correction. Each gas is one molecule in a box, at the same cutoff. Structures were converged on r²SCAN+rVV10's own forces, to 0.05 eV/Å, or at worst 0.1, unless a doubt says otherwise, by our optimiser, in which a learned potential only chooses the next point. Each energy is then a single point with a search for lower electronic states, magnetic ones included. The values in optB88-vdW and rev-vdW-DF2 are such single points on r²SCAN+rVV10's structures, and not those methods' own minima or saddles.", "search": "The structures were proposed by the potential PET-MAD (PET-MAD-S 1.6, learned from r²SCAN without spin), with D3(BJ) added. For binding, the whole precursor was dropped on the layer from up to 32 starts, and the lowest were briefly annealed with the layer. A reaction's own start counts as bound too, unless the potential's way in to it has a hump that would hinder it. A lower start behind such a hump is noted, or listed as a reaction if it binds by over 1.8 eV. Each search's energies count from the lowest, in DFT, of a few forms of the layer alone, among them any lower one that it had itself made. These reactions were searched, unless a note says otherwise: the sort that is fastest on the clean face and up to two others, at the roomiest places that the layer leaves, and the likeliest of a few sorts of attack on the inhibitor. For each, the precursor was lowered into the layer from up to 32 starts, held with its bonds half made, and annealed. The lowest structures were climbed to saddles, or scanned along those bonds. Where the top was low, the precursor was also drawn back out by stages, to look for a higher point on its way in. DFT then converged the best path's top and its products, but didn't follow the path between them. A saddle has a negative curvature in DFT along the reacting bonds, and may have soft unstable motions besides. Where none was reached, the top is a structure that springs held, without the springs' energy, which can lie above or below the true saddle. Where the way in has a top too, the values are for the one whose free energy at 500 K is estimated to be higher, and each rate takes whichever is higher by its own method and temperature. A second learned potential also annealed some of the best structures, and its structure is used where DFT found that clearly lower. A lower pose or path, or another reaction altogether, may exist.", "states": "All of these are r²SCAN+rVV10's, unless a key names another method. An atom's number is its place in the cell, and a bonded neighbour is any atom within about 1.3 times the sum of the covalent radii, which at a saddle can be a mere contact. Energies count from the surface before the step, with any arriving gas far away. The dipole is the whole cell's, and is positive where its positive end is on top. The room above a site is the mean distance to the inhibitors' nearest heavy atom from points 1.5, 3 and 4.5 Å above it, each counted up to 6 Å. Positions are those of the precursor and the atoms that hold it, with the vacuum along +z.", "rates": "Rates are by transition-state theory, from each named method's energies on r²SCAN+rVV10's structures, with a value for each temperature. The spread is the range of the methods' logarithms. rev-vdW-DF2 and optB88-vdW are close kin, so their agreement shows little. Gases are ideal, with their translation, rigid rotation, symmetry number and spin. Vibrations from the clean face are r²SCAN+rVV10's harmonic ones for the same sort of state without the inhibitor, so they leave out any entropy that crowding takes. Estimated vibrations come from a rule of ours, which turns a gas's rigid motions into soft vibrations and is fitted to calculated ones, so their prefactors are only typical ones. On 919 calculated states, most of them outside that fit, it misses the free energy's thermal part by 12% on average (about 13-fold in a rate at 280 °C), and by far more with bulky ligands, so it's shifted to match a like calculated state where there is one. Every site is taken to cover 0.2 nm², to match the calculated one, to ignore its neighbours and to trap each molecule that strikes it while it's empty. Desorption follows from that by detailed balance. “At once” marks a constant over kT/h, about 10¹³ s⁻¹, where this theory fails and no spread is given. A reaction's rate is how fast an unreacted site is converted for good, if that were its only reaction. A product can fall back until its by-product leaves, or until a further step uses it up, which is assumed to take a second. Only the time that a site spends unreacted is counted, so a rate can exceed that step's. The rate includes the wait for a molecule, so it can't exceed the collisions, and methods that all reach that limit may still differ on the barrier. Tunnelling, other conformers and a weakly bound molecule's free gliding are left out, so the spread isn't the whole error. These are single steps on an ideal face, and not rates of growth."}, "known_errors": ["This method's transition states missed our check against measurements: r²SCAN+rVV10 put 18 of 19, mostly of small molecules on silicon and metals, lower against the gas than experiments do, and was off by 0.38 eV on average (76% of their mean size, or 3.7 decades in a rate at 250 °C), and rev-vdW-DF2 by 0.30 eV (59%). A second check judged r²SCAN+rVV10's mean errors by pass marks that we fixed beforehand. Its measurements are mostly of small molecules, and its desorptions mostly of weakly bound ones, near 200 K. The 55 free-energy barriers to desorption from metals were 22% off, mostly too high, which passes, but is no better than guessing one value for all (rev-vdW-DF2 was 30% off, mostly too low, and misses). Without Au and Ag r²SCAN+rVV10's error is 32%, which would miss. The 31 on bare oxides and graphite were 18% off, which passes (rev-vdW-DF2 was 29% off, and misses). The 20 prefactors of desorption were 1.5 decades off, mostly too high, which only just passes, but is no better than guessing one value for all. The 16 free-energy barriers to a first reaction on metals were 26% off, mostly too low, which misses (rev-vdW-DF2 was 26% off, mostly too low, and misses). The 14 free-energy barriers to a layer's decomposition on metals were 51% off, mostly too high, which misses, and is no better than guessing one value for all (rev-vdW-DF2 was 50% off, and misses). The worst was four times too high, in a perfect layer that left its fragments no free site, and 3 more layers gave no value. The 10 chances that a precursor reacts at a collision were 4.2 decades off, too high in 8, which misses, and is no better than guessing one value for all (rev-vdW-DF2 was 4.0 decades off, too high in 8, and misses). About half of those references are our estimates from the dose that saturates a face, whereas the calculation is for its best site. The 12 chances that H₂ or CH₄ reacts at a collision with a metal were 1.6 decades off, too high in 12, which passes (rev-vdW-DF2 was 1.0 decades off, too high in 10, and passes). The 43 full layers' densities were 27% off, which misses. On metals the outcome was right for 42 of 43 molecules that react on heating, and 18 of 27 that leave whole, which misses. Another 5 of its slowest cases hadn't ended. No rate was checked for a precursor of Mo, Ru or Hf, on a native oxide, or for any precursor on a layer.", "The layer is one packing in a small periodic cell, on an ideal slab, and a missing molecule repeats in every cell. A real layer has a range of gaps, and boundaries and dirt, and can spread aside to make room. A co-reactant can also change it, as by hydrolysing a silane's remaining ligands. So these numbers don't say whether a real film grows. No barrier in a layer has been checked against a measurement.", "Forty cases on layers were searched again, from another seed and with twice the effort. In r²SCAN+rVV10, 76 bound states moved by 0.06 eV on average (5% of the binding), and three were lower by 0.2 to 0.9 eV. 126 reactions' tops moved by 0.15 eV (13% of their mean distance from the gas's level): 12 were lower by 0.2 to 1.3 eV, and 14 higher by 0.2 to 1.0. So the fastest rate at 250 °C moved over a hundredfold on 17 of 75 faces. Both searches share their potentials and their rules for sites, and can miss the same path.", "Outside the rates, energies are electronic ones, extrapolated to no smearing, with no zero-point, thermal or entropy terms and no spin–orbit coupling. They hold for this slab and coverage, and the slab's size wasn't varied for this case.", "These are calculated steps on ideal slabs, and no forecast of whether or where a film grows, even where the methods agree. A rule that we built on such steps called 22 of 50 published cases of selective deposition rightly (44%), where always saying “no selectivity” gets 25."], "on_the_full_layer": {"the_layer_alone": {"room_above_the_roomiest_site_Å": 2.7, "work_function_eV": 3.71, "dipole_e_Å": 1.95}, "binding": {"value": {"quantity": "adsorption energy of the whole precursor, which is negative where it binds", "eV": {"r²SCAN+rVV10": -1.38, "optB88-vdW": -1.37, "rev-vdW-DF2": -1.13}, "agreement": "The slab's 3 methods with dispersion agree on the sign, and span 0.25 eV, or 18% of r²SCAN+rVV10's value."}, "held_by": "bonding of its Hf to an inhibitor's O", "shortest_distances_Å": {"its Hf to an inhibitor's O": 2.26}, "height_of_its_Hf_above_the_undisturbed_layer's_highest_heavy_atom_Å": 0.3, "bader_charge_of_the_bound_molecule_e": -0.11}, "reactions": [{"sort": "scission of its Hf–Cl bond", "equation": "HfCl₄ → HfCl₃* + Cl*"}, {"sort": "an attack at the O that anchors the inhibitor, with a ligand going to the face's Pt", "equation": "[C₆H₁₅O₃Si]* + HfCl₄ → Cl* + [C₆H₁₅O₃Si]HfCl₃*", "outcome": "Its products didn't keep their bonds as DFT relaxed them."}], "rates": {"celsius": [150, 250, 350], "gas_pressure_Pa": 10, "log10_collisions_with_a_site_per_second": [4.2, 4.1, 4.1], "the_whole_molecule": {"vibrations": "estimated", "entropy_of_adsorption_J_per_mol_K_at_250_C_and_1_bar": -178, "desorption": {"log10_prefactor_per_second_at_250_C": 17.2, "arrhenius_activation_energy_eV_at_250_C": {"r²SCAN+rVV10": 1.32, "rev-vdW-DF2": 1.07, "optB88-vdW": 1.31}, "log10_rate_constant_per_second": {"r²SCAN+rVV10": [1.5, 4.5, 6.5], "rev-vdW-DF2": [4.5, 6.9, 8.5], "optB88-vdW": [1.6, 4.6, 6.6], "spread": [3.0, 2.4, 2.0]}}, "log10_share_of_sites_taken_if_it_did_not_react": {"r²SCAN+rVV10": [0.0, -0.5, -2.5], "rev-vdW-DF2": [-0.5, -2.8, -4.5], "optB88-vdW": [0.0, -0.6, -2.5], "spread": [0.5, 2.3, 2.0]}}, "reactions": [{"equation": "HfCl₄ → HfCl₃* + Cl*"}]}}, "on_the_layer_with_one_molecule_missing": {"the_layer_alone": {"room_above_the_roomiest_site_Å": 4.1, "work_function_eV": 4.0, "dipole_e_Å": 1.68}, "binding": {"value": {"quantity": "adsorption energy of the whole precursor, which is negative where it binds", "eV": {"r²SCAN+rVV10": -2.64, "optB88-vdW": -2.26, "rev-vdW-DF2": -2.13}, "agreement": "The slab's 3 methods with dispersion agree on the sign, and span 0.51 eV, or 19% of r²SCAN+rVV10's value."}, "held_by": "bonding of its Hf to the face's Pt and bonding of its Cl to the face's Pt", "shortest_distances_Å": {"its Cl to the face's Pt": 2.43, "its Hf to the face's Pt": 2.69}, "height_of_its_Hf_above_the_undisturbed_layer's_highest_heavy_atom_Å": -3.0, "bader_charge_of_the_bound_molecule_e": -0.06}, "reactions": [{"sort": "scission of its Hf–Cl bond", "equation": "HfCl₄ → HfCl₃* + Cl*", "outcome": "Its products didn't keep their bonds as DFT relaxed them."}], "not_searched": ["No further reaction was searched, since in the learned potential the precursor reacts freely with the face itself."], "rates": {"celsius": [150, 250, 350], "gas_pressure_Pa": 10, "log10_collisions_with_a_site_per_second": [4.2, 4.1, 4.1], "the_whole_molecule": {"vibrations": "estimated", "entropy_of_adsorption_J_per_mol_K_at_250_C_and_1_bar": -178, "desorption": {"log10_prefactor_per_second_at_250_C": 17.2, "arrhenius_activation_energy_eV_at_250_C": {"r²SCAN+rVV10": 2.57, "rev-vdW-DF2": 2.06, "optB88-vdW": 2.2}, "log10_rate_constant_per_second": {"r²SCAN+rVV10": [-13.5, -7.6, -3.6], "rev-vdW-DF2": [-7.4, -2.7, 0.5], "optB88-vdW": [-9.1, -4.0, -0.6], "spread": [6.1, 4.9, 4.1]}}, "log10_share_of_sites_taken_if_it_did_not_react": {"r²SCAN+rVV10": [0.0, 0.0, 0.0], "rev-vdW-DF2": [0.0, 0.0, 0.0], "optB88-vdW": [0.0, 0.0, 0.0], "spread": [0.0, 0.0, 0.0]}}}, "notes_on_the_results": {"doubts": ["No reaction with lasting products was found, which doesn't show that there is none."]}}, "run_times": ["annealing of the layer with the learned potential PET-MAD and D3(BJ), 2 runs (150 to 175 atoms): 250 to 508 s each on 16 vCPUs (AMD EPYC, Intel Xeon).", "search for the precursor's poses on the layer with the learned potential PET-MAD and D3(BJ), 2 runs (155 to 180 atoms): 930 to 1,316 s each on 16 vCPUs (AMD EPYC).", "search for the precursor's reaction in the layer with the learned potential PET-MAD and D3(BJ), 3 runs (155 to 180 atoms): 2,788 to 4,285 s each on 16 vCPUs (AMD EPYC).", "r²SCAN+rVV10 relaxation of a molecule in the DFT code, with the learned potential PET-MAD choosing the steps (5 atoms): 39 s on 8 vCPUs (AMD EPYC).", "r²SCAN+rVV10 single point of a molecule in the DFT code, with a search for lower electronic states (5 atoms): 42 s on 8 vCPUs (AMD EPYC).", "r²SCAN+rVV10 relaxation, with the learned potential PET-MAD choosing the steps, 15 runs (150 to 180 atoms): 316 to 2,175 s each on 16 vCPUs (AMD EPYC, Intel Xeon).", "anneals by molecular dynamics, and relaxations with a learned potential, and not DFT, 8 runs (155 to 180 atoms): 55 to 221 s each on one shared H100.", "r²SCAN+rVV10 single point, with a search for lower electronic states, 11 runs (150 to 180 atoms): 2,367 to 14,057 s each on 16 vCPUs (AMD EPYC, Intel Xeon).", "r²SCAN+rVV10 search for a saddle in the DFT code, with the learned potential PET-MAD choosing the steps, 5 runs (155 to 180 atoms): 415 to 2,684 s each on 16 vCPUs (AMD EPYC, Intel Xeon).", "r²SCAN+rVV10 held relaxation, with the learned potential PET-MAD choosing the steps (180 atoms): 689 s on 16 vCPUs (Intel Xeon).", "a run of the DFT code that needed more memory, 2 runs (180 atoms): 1,054 to 1,183 s each on 16 vCPUs (AMD EPYC, Intel Xeon).", "r²SCAN+rVV10 single point, with a search for lower electronic states (180 atoms): 1,427 s on 32 vCPUs (AMD EPYC).", "rev-vdW-DF2 single point, with a search for lower electronic states, 12 runs (150 to 180 atoms): 827 to 3,745 s each on 16 vCPUs (AMD EPYC, Intel Xeon).", "optB88-vdW single point, with a search for lower electronic states, 11 runs (150 to 180 atoms): 997 to 4,693 s each on 16 vCPUs (AMD EPYC, Intel Xeon).", "rev-vdW-DF2 single point of a molecule in the DFT code, with a search for lower electronic states (5 atoms): 55 s on 8 vCPUs (Intel Xeon).", "optB88-vdW single point of a molecule in the DFT code, with a search for lower electronic states (5 atoms): 61 s on 8 vCPUs (Intel Xeon).", "optB88-vdW single point, with a search for lower electronic states (180 atoms): 1,843 s on 32 vCPUs (Intel Xeon)."]}